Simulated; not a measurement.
{"formula": "Ca4Te3S", "space_group": "P2/c", "property": "electronic permittivity and Born charges", "method": {"name": "HSE06 perturbation theory, with the ions held, on the structure from r²SCAN+rVV10", "program": "dft", "known_error": "In our tests of HSE06 on 19 crystals without moments, the electronic permittivity was typically 2% from the measured one, and at worst 35% too low."}, "notes": ["The indices and the reflectance, at normal incidence, hold well below the gap and above the vibrations, and the polarisability is by Clausius and Mossotti's relation. A single permittivity is a mean over directions, and the single index and the reflectance follow from the mean electronic permittivity. The principal indices are listed lowest first, and the birefringence is their spread.", "Tensors have x along a and y in the plane of a and b, and a Born tensor is that of the atom at its site's listed position, with a row for each direction of the field. An element's sites are numbered in the structure's order.", "The structure's stability wasn't tested in HSE06.", "The values leave out spin–orbit coupling.", "The remaining notes are on the crystal's structure and ground state.", "The gap in r²SCAN+rVV10 is typically 20 to 30% too narrow, by our tests.", "With spin–orbit coupling a gap in r²SCAN+rVV10 is usually too narrow, so it needn't be nearer the real one than the gap without."], "caution": "Some of these results are doubtful; see the notes after them.", "values": {"electronic_permittivity": 5.48, "refractive_index": 2.34, "principal_refractive_indices": [2.34, 2.341, 2.345], "birefringence": 0.005, "reflectance_below_the_gap": 0.161, "electronic_polarisability_Å3_per_formula_unit": 33.9, "electronic_permittivity_tensor": [[5.48, 0, -0.01], [0, 5.48, 0], [-0.01, 0, 5.49]], "born_charges_e": [{"site": "Ca1", "mean": 2.32, "tensor": [[2.37, -0.04, -0.05], [-0.04, 2.27, -0.05], [-0.05, -0.05, 2.32]]}, {"site": "Ca2", "mean": 2.36, "tensor": [[2.33, -0.03, 0.05], [-0.03, 2.42, -0.06], [0.05, -0.06, 2.34]]}, {"site": "Te1", "mean": -2.29, "tensor": [[-2.35, 0, 0.04], [0, -2.26, 0], [0.03, 0, -2.27]]}, {"site": "Te2", "mean": -2.24, "tensor": [[-2.23, 0, -0.06], [0, -2.27, 0], [-0.05, 0, -2.24]]}, {"site": "Te3", "mean": -2.21, "tensor": [[-2.19, 0, 0.03], [0, -2.23, 0], [0.03, 0, -2.22]]}, {"site": "S", "mean": -2.62, "tensor": [[-2.64, 0, -0.01], [0, -2.62, 0], [-0.01, 0, -2.59]]}]}, "structure": {"cell": {"a": 7.588, "b": 8.762, "c": 7.561, "beta": 109.51}, "sites": [["Ca", "4g", 0.2569, 0.1373, 0.0126], ["Ca", "4g", 0.2701, 0.3855, 0.4957], ["Te", "2e", 0, 0.1262, 0.25], ["Te", "2e", 0, 0.6234, 0.25], ["Te", "2f", 0.5, 0.8733, 0.25], ["S", "2f", 0.5, 0.3797, 0.25]], "relaxed_in": "r²SCAN+rVV10", "starting_structure": "a calculated one from the Alexandria database"}, "ground_state": {"method": "r²SCAN+rVV10", "program": "dft", "energy_above_hull_meV_per_atom": 45, "magnetic_order": "none"}, "notes_on_the_results": {"notes": ["Those differ slightly, which adds to the error of any difference between the runs, and can by itself fail a check.", "The field's k-mesh was a little too coarse. So HSE06's response is corrected by two thirds of the change that r²SCAN shows from that mesh to a converged one, since HSE06's electronic permittivity changed by about that share in our tests. Uncorrected, the mean electronic permittivity is 5.32."]}, "run_times": {"this_property": ["HSE06 single point (16 atoms, 8 k-points): 23 s on 16 vCPUs (Intel Xeon).", "HSE06 DFPT permittivity and Born charges with their ground state (16 atoms, 8 k-points): 24 min on 16 vCPUs (Intel Xeon).", "r²SCAN DFPT permittivity and Born charges with their ground state (16 atoms, 8 k-points): 95 s on 16 vCPUs (Intel Xeon).", "r²SCAN DFPT permittivity and Born charges with their ground state (16 atoms, 36 k-points, further k-points of its own for the field's response): 1.9 min on 16 vCPUs (Intel Xeon).", "Together these used 7.3 vCPU-hours."]}}